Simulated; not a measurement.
{"formula": "Zn3BeSe4", "space_group": "I-42m", "property": "point defect", "of": {"defect": "F on Se's site"}, "method": {"name": "HSE06 supercell at one k-point, with the atoms held where r²SCAN left them after a search in PBEsol, and corrected for its size", "program": "VASP 6.6.1, with our DFT code for the band gap and the permittivities, and pydefect 0.10.1 for the correction"}, "notes": ["Charges from +1 to −3 were calculated, in a supercell of 48 atoms whose images lie 10.4 Å apart. There, at one mean-value k-point, away from Γ, VASP relaxed 19 defect structures with PBEsol, and then, with r²SCAN, the best at each charge that the defect held. A relaxation stops, often at its first step in the second functional, once it is predicted to gain under 4 meV more in the first or 8 meV in the second, and that gain is counted. One that runs out of steps may have up to 50 meV left. The size correction (after Kumagai and Oba) uses a static permittivity of 9.0 to 9.1 by axis.", "Only the nearest neighbours are listed, so longer bonds may be left out.", "The remaining notes are on the crystal's structure and ground state.", "The gap in r²SCAN is typically 20 to 30% too narrow, by our tests."], "caution": "Some of these results are doubtful; see the notes after them.", "structure": {"cell": {"a": 5.542, "c": 11.049}, "sites": [["Zn", "2a", 0, 0, 0], ["Zn", "4d", 0, 0.5, 0.25], ["Be", "2b", 0, 0, 0.5], ["Se", "8i", 0.2342, 0.2342, 0.3815]], "relaxed_in": "r²SCAN", "starting_structure": "a calculated one from the Alexandria database"}, "values": {"host_band_gap_eV": 2.98, "stable_charges": [1, -1], "transition_levels": [{"charges": "+1/-1", "above_valence_band_eV": 2.05, "below_conduction_band_eV": 0.93}]}, "ground_state": {"method": "r²SCAN", "program": "our DFT code", "energy_above_hull_meV_per_atom": 10, "magnetic_order": "none"}, "notes_on_the_results": {"notes": ["VASP then ran HSE06 on five of the defect's structures and on the perfect cell, with the atoms held. Those are the states that were stable in r²SCAN or might become so, and the hybrid hasn't tested any other charge. The valence-band top is the perfect cell's highest level, moved by r²SCAN's step from its k-point to the true top, and the gap of 3.0 eV is HSE06's by our DFT code.", "As the Fermi level rises through the gap, the defect's charge goes from +1 to −1. (+1/−1) lies 2.05 eV above the valence-band top and 0.93 eV below the conduction-band bottom. It takes more than one electron at once (negative U), and there the charge 0 lies 0.41 eV higher.", "Counting from the valence-band top, the study from r²SCAN's energies, in the same gap, has (+1/−1) at 1.92 eV.", "At a charge of +1, it has 1 Be at 1.49 Å, where Se had 1 Be at 2.25 Å and 3 Zn at 2.45 Å (of which 3 Zn are now 2.82 to 3.30 Å away), and lies 0.6 Å off the site. At a charge of −1, it has 1 Be at 1.50 Å and 1 Zn at 2.21 Å, where Se had 1 Be at 2.25 Å and 3 Zn at 2.45 Å (of which 2 Zn are now 2.73 to 2.90 Å away), and lies 1.1 Å off the site, and 2 Zn atoms have moved 0.7 Å towards the defect's site.", "HSE06 often makes so wide a gap too narrow, by a few tenths of an eV or, in the widest, by over 2 eV, so levels may lie further from one edge or both than is given, and one just inside the true gap may be missed."], "on_the_method": {"known_error": "Twenty donors' levels were 0.13 eV from measured ones on average, but the eight deeper than 0.1 eV were 0.3 off and the worst 1.2."}}, "run_times": {"this_property": ["Our DFT code, r²SCAN single point (8 atoms, 75 k-points): 7 s on 4 vCPUs (AMD EPYC).", "Our DFT code, HSE06 single point (8 atoms, 75 k-points): 23 s on 16 vCPUs (AMD EPYC).", "Our DFT code, r²SCAN single point with band energies (8 atoms, 147 k-points, bands at 4 k-points): 8 s on 4 vCPUs (AMD EPYC).", "Our DFT code, r²SCAN DFPT Γ-point phonons, permittivity and Born charges with their ground state (8 atoms, 5×5×5 k-mesh, further k-points of its own for the field's response): 26 s on 16 vCPUs (AMD EPYC).", "pydefect, finite-size charge corrections, 30 runs: 2 to 4 s each on 4 vCPUs (AMD EPYC), summing to 66 s.", "Its runs, timed or not, include those on the perfect crystal, and the semilocal search for the defect's structures."]}}